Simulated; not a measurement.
{"formula": "Sc3Ge7", "space_group": "Cmmm", "property": "Bader charges", "method": {"name": "r²SCAN, with Bader's analysis of the density", "program": "our DFT code", "known_error": "In our tests on over 100 crystals, our DFT code's and VASP's mean charges of an element differed by 0.01 e in the median, and by about 0.3 e at most, in perchlorates, where our DFT code's match a calculation with all the electrons."}, "notes": ["Sites are numbered by element in the order of the structure's list, and are given only where an element's atoms differ by 0.05 e or more.", "A Bader charge is not an oxidation state: in a salt it's usually smaller, and in an alloy it also counts how the atoms share the space.", "Our own script averages the atoms' charges, and gives any maximum of the density on a bond between two like atoms of a non-metal or metalloid to those atoms.", "Electrons between the atoms, as in an electride, count as an atom's unless the density has a maximum there."], "values": {"mean_charges_e": {"Sc": 1.49, "Ge": -0.64}, "charges_of_unlike_sites_e": {"Sc1": 1.44, "Sc2": 1.51, "Ge1": -0.57, "Ge2": -0.96, "Ge3": -0.49, "Ge4": -0.49}, "mean_basin_volumes_Å3": {"Sc": 11.3, "Ge": 21.1}}, "structure": {"cell": {"a": 3.843, "b": 24.123, "c": 3.91}, "sites": [["Sc", "2a", 0, 0, 0], ["Sc", "4j", 0, 0.3144, 0.5], ["Ge", "2c", 0.5, 0, 0.5], ["Ge", "4i", 0, 0.2156, 0], ["Ge", "4i", 0, 0.4045, 0], ["Ge", "4j", 0, 0.0944, 0.5]], "relaxed_in": "r²SCAN", "starting_structure": "a calculated one from the Open Quantum Materials Database"}, "ground_state": {"method": "r²SCAN", "program": "our DFT code", "energy_above_hull_meV_per_atom": 83, "magnetic_order": "none"}, "run_times": {"this_property": ["Our DFT code, r²SCAN single point with Bader charges (10 atoms, 640 k-points): 8 s on 16 vCPUs (AMD EPYC)."]}}